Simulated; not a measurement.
{"formula": "ZnTeO3", "space_group": "Pbca", "property": "orbital make-up of the electronic states", "method": {"name": "r²SCAN, with Löwdin's projections of the states", "program": "our DFT code", "known_error": "In our tests on 61 crystals, our DFT code and VASP agreed within 0.05 eV on a centre and 1 point on a share nine times in ten, but another choice of orbitals often changes a share by 10 to 60% of itself, and typically moves a centre by 0.1 eV, or by 0.3 for an early metal's d and 0.7 for a metal's p."}, "notes": ["Our DFT code projects the states on free atoms' orbitals, made orthogonal by Löwdin's method, and our own script averages over energy, so counts and shares are approximate.", "A shell's centre is the mean energy of the middle 80% of its filled states, over all its element's atoms, and its marks are the means around their 10% and 90% points. Its count includes its share of the bonds, so a formally empty shell has one too.", "What a shell has below the lowest energy that is counted, as in the 2s bands of N, O and F, is left out, so its count can be short.", "In our tests against measurement (in arXiv:1505.05245 and arXiv:2007.11150), r²SCAN put the d states of Zn and Cd 1.6 to 3.2 eV too high.", "Energies are from the valence-band top, and states are counted down to −12 eV, or −17 for Zn 3d and Te 5s. A shell may have gaps between its marks, so its centre is a mean and needn't be a level. Weight in a distant band can pull a mark far out, and the centre too.", "The shares of the highest filled and the lowest empty state are means over any states that are degenerate with them. Those within 0.3 eV can differ, since a flatter band nearby can outweigh that state.", "The rest of the states lies in shells that aren't named, such as most elements' outer s, or in no orbital, as between the atoms. Most metals' empty p shells aren't projected on, so their neighbours' counts and shares take in part of that weight.", "These states are calculated without spin–orbit coupling, which would split Te 5p.", "The remaining notes are on the crystal's structure and ground state.", "The gap in r²SCAN is typically 20 to 30% too narrow, by our tests."], "caution": "The crystal's structure or ground state is in some doubt; see the notes after the results.", "values": {"filled_shells": {"Zn 3d": {"electrons_per_atom": 9.9, "centre_eV": -4.25, "lower_mark_eV": -5.4, "upper_mark_eV": -2.2}, "Te 5s": {"electrons_per_atom": 1.3, "centre_eV": -7.88, "lower_mark_eV": -9.9, "upper_mark_eV": -0.8}, "Te 5p": {"electrons_per_atom": 1.9, "centre_eV": -4.0, "lower_mark_eV": -5.9, "upper_mark_eV": -1.0}, "O 2p": {"electrons_per_atom": 5.1, "centre_eV": -2.65, "lower_mark_eV": -6.0, "upper_mark_eV": -0.6}}, "shares_within_0.3_eV_of_the_valence_band_top_percent": {"O 2p": 71, "Te 5p": 9, "Zn 3d": 9, "Te 5s": 8, "the rest": 3}, "shares_within_0.3_eV_of_the_conduction_band_bottom_percent": {"Te 5p": 54, "O 2p": 20, "Te 5s": 1, "the rest": 25}, "shares_of_the_highest_filled_state_percent": {"O 2p": 70, "Te 5p": 11, "Te 5s": 10, "Zn 3d": 6, "the rest": 3}, "shares_of_the_lowest_empty_state_percent": {"Te 5p": 53, "O 2p": 19, "Te 5s": 1, "the rest": 26}}, "structure": {"cell": {"a": 6.341, "b": 12.32, "c": 7.375}, "sites": [["Zn", "8c", 0.121, 0.0899, 0.11], ["Te", "8c", 0.0903, 0.1433, 0.5619], ["O", "8c", 0.03, 0.59, 0.1567], ["O", "8c", 0.1561, 0.5649, 0.5362], ["O", "8c", 0.1953, 0.2245, 0.9734]], "relaxed_in": "r²SCAN", "starting_structure": "a measured one from the Crystallography Open Database"}, "ground_state": {"method": "r²SCAN", "program": "our DFT code", "energy_above_hull_meV_per_atom": 0, "magnetic_order": "none"}, "notes_on_the_results": {"notes": ["The remaining notes are on the crystal's structure and ground state.", "Learned potentials relaxed some other structures of this formula and put them higher, and DFT didn't calculate them, so one may still be lower."]}, "run_times": {"this_property": ["Our DFT code, r²SCAN single point with density of states (40 atoms, 48 k-points, 360-point k-mesh for the density of states): 70 s on 16 vCPUs (AMD EPYC)."]}}